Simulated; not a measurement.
{"formula": "BaSbO3", "space_group": "R-3", "property": "band gap under pressure", "method": {"name": "r²SCAN, from cells of slightly less and more volume with the shape and atoms relaxed, at 0 K", "program": "dft", "known_error": "In our tests of r²SCAN on nine mostly stiff crystals without moments, the gap's dE/d ln V was on average 1.0 eV from the measured one and its dE/dP 7 meV per GPa, though a soft crystal's error per GPa can be many times that."}, "notes": ["The slopes leave out spin–orbit coupling, which can change them."], "caution": "Some of these results are doubtful; see the notes after them.", "structure": {"cell": {"a": 6.007, "c": 14.652}, "sites": [["Ba", "6c", 0, 0, 0.2502], ["Sb", "3a", 0, 0, 0], ["Sb", "3b", 0, 0, 0.5], ["O", "18f", 0.0192, 0.4816, 0.2457]], "relaxed_in": "r²SCAN", "starting_structure": "a calculated one from the Open Quantum Materials Database"}, "values": {"gap_slope_with_pressure_meV_per_GPa": -2.8, "gap_slope_with_log_volume_eV": 0.38, "least_direct_gap_slope_with_log_volume_eV": 0.0, "hydrostatic_bulk_modulus_GPa": 136}, "ground_state": {"method": "r²SCAN", "program": "dft", "energy_above_hull_meV_per_atom": 69, "band_gap_eV": 1.06, "band_gap_with_spin_orbit_eV": 1.04, "magnetic_order": "none"}, "notes_on_the_results": {"notes": ["With 2% less and more volume (steps of 0.02 in ln V), and the shape and atoms relaxed, the pressure changes by +2.86 and −2.60 GPa, which is a bulk modulus of 136 GPa. Each 1% of volume changes a by 0.32% and c by 0.37%.", "The r²SCAN gap changes by −10 meV when squeezed and by +6 meV when stretched, so dE/d ln V is 0.38 eV and dE/dP is −2.8 meV per GPa.", "The least direct gap changes by −1 meV when squeezed and by −1 meV when stretched, so its dE/d ln V is 0.00 eV and its dE/dP is 0.0 meV per GPa. The two sides differ, so that slope is rough.", "Its elastic constants didn't settle whether the structure is mechanically stable, and these results are for it with its symmetry kept.", "A slope of under 1 eV in the volume is within the method's error, so even its sign is unsure.", "The remaining notes are on the crystal's structure and ground state.", "At its size, the gap in r²SCAN is typically 20 to 40% too narrow, by our tests, and can be under half the real one."]}, "run_times": {"this_property": ["r²SCAN relaxation in a fixed cell, 5 runs (10 atoms, 7×7×7 k-mesh): from 6 s (1 step) to 11 s (4 steps) on 16 vCPUs (AMD EPYC), summing to 45 s.", "r²SCAN single point with band energies, 3 runs (10 atoms, 4×4×4 k-mesh, bands at 46 k-points): 8 to 13 s each on 4 vCPUs (AMD EPYC), summing to 31 s.", "Together these used 14 vCPU-minutes."]}}